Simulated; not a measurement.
{"formula": "Rb2WO4", "space_group": "C2/m", "property": "surface energy and band edges", "of": {"face": "(0 0 1)", "termination": "O, with O at 0.15 Å and Rb at 0.84 Å beneath it as cut"}, "method": {"name": "r²SCAN on a slab, with HSE06 for the band edges that are marked so", "program": "dft", "known_error": "In our tests on ten faces, ionisation energies were on average 0.4 eV off in HSE06 and 0.8 in r²SCAN, and up to 1.1 and 1.7 too low (MgO), and seven faces' affinities 0.3 and 0.4 eV off on average, and up to 0.9 and 1.2; the surface energy is untested."}, "notes": ["The band edges are the crystal's own, and leave out the face's states in the gap.", "The cut breaks 9.9 Rb–O (2.82 to 2.87 Å) bonds per nm², for the two new faces together.", "The slab is bare and stoichiometric. A learned potential (PET-OMat) chose its cut and starting positions, from which r²SCAN relaxed it, with its middle held. A reconstruction may have been missed.", "The values leave out spin–orbit coupling.", "The remaining notes are on the crystal's structure and ground state.", "In a wide-gap oxide of Ti, V, Nb, Ta, Mo or W, the gap in r²SCAN is typically 0 to 15% below the measured edge of absorption, by our tests."], "values": {"surface_energy_J_per_m2": 0.21, "ionisation_energy_eV": 6.77, "electron_affinity_eV": 1.55, "ionisation_energy_hse06_eV": 7.53, "electron_affinity_hse06_eV": 1.35, "gap_at_face_eV": 5.11, "filled_surface_states_above_valence_top_eV": 0.11, "tensile_surface_stress_averaged_over_directions_N_per_m": 0.4, "outer_atoms_move_out_from_slab_middle_A": {"O": -0.08}}, "structure": {"cell": {"a": 12.874, "b": 6.27, "c": 7.874, "beta": 115.82}, "sites": [["Rb", "4i", 0.0104, 0, 0.2368], ["Rb", "4i", 0.3444, 0, 0.2553], ["W", "4i", 0.3257, 0, 0.7774], ["O", "4i", 0.1746, 0, 0.6258], ["O", "4i", 0.4097, 0, 0.6472], ["O", "8j", 0.1421, 0.2681, 0.0782]], "relaxed_in": "r²SCAN", "starting_structure": "a measured one from the Crystallography Open Database", "slab": {"atoms": 42, "thickness_A": 21.3, "surface_cell": {"a": 6.27, "b": 7.16, "gamma": 116.0}}}, "ground_state": {"method": "r²SCAN", "program": "dft", "energy_above_hull_meV_per_atom": 0, "magnetic_order": "none"}, "notes_on_the_results": {"notes": ["Another cut of this face gives 0.31 J/m²."]}, "run_times": {"this_property": ["The learned potential PET-OMat, first guess at the structure, which DFT may not use (14 atoms): 9 s on 4 vCPUs (AMD EPYC).", "The learned potential PET-OMat, screening and relaxations of candidate slabs, 3 runs (at most 128 atoms): from 85 s (1 face) to 16 min (16 faces) on 16 vCPUs, summing to 20 min.", "r²SCAN relaxation in a fixed cell, 8 runs (9 k-points, cell with vacuum): from 12 s (28 atoms, 4 steps) to 24 s (42 atoms, 4 steps) on 16 vCPUs (AMD EPYC), summing to 2.4 min.", "r²SCAN single point, 7 runs (cell with vacuum): from 10 s (28 atoms, 16 k-points) to 22 s (42 atoms, 16 k-points) on 16 vCPUs (AMD EPYC), summing to 1.9 min.", "r²SCAN single point, 8 runs: from 13 s (14 atoms, 4×4×4 k-mesh) to 38 s (28 atoms, 12 k-points, cell with vacuum) on 4 vCPUs (AMD EPYC), summing to 2.5 min.", "r²SCAN single point with band energies, 4 runs (42 atoms, cell with vacuum): from 26 s to 43 s (both of those: 16 k-points, bands at 13 k-points) on 16 vCPUs (AMD EPYC), summing to 2.1 min.", "r²SCAN single point with band energies, 2 runs (14 atoms, bands at 1 k-point): 8 s (3×3×3 k-mesh) and 8 s (30 k-points) on 4 vCPUs (AMD EPYC).", "HSE06 single point with band energies (14 atoms, 3×3×3 k-mesh, bands at 3 k-points): 16 s on 16 vCPUs (AMD EPYC).", "HSE06 single point, 4 runs (28 atoms, 4 k-points, cell with vacuum): 21 to 32 s each on 16 vCPUs (AMD EPYC), summing to 99 s.", "Together these used 7.8 vCPU-hours.", "These runs were for 4 cuts of its faces together."]}}